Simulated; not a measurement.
{"formula": "CsYCr2O8", "space_group": "P-3m1", "property": "refractive index and optical absorption", "method": {"name": "r²SCAN by independent particles, moved to HSE06's gap, without excitons, local fields, phonons or spin–orbit coupling", "program": "dft", "known_error": "In our tests on 54 crystals with direct gaps over 1.2 eV, it missed the refractive index measured below the gap by 3% on average, while Abbe numbers were about a quarter too high, and absorption near the edge was often only half the measured."}, "notes": ["The chromate ion also absorbs light below this gap, by an excitation within the ion, so the gap is no edge of absorption. The onsets and the Abbe number are then too high, and the index too low.", "The onsets share the error of HSE06's gap. We have no test on chromates, and in our tests on 35 oxides of other early transition metals with wide gaps, HSE06 lay 1.0 eV above the measured edge of absorption on average.", "The remaining notes are on the crystal's structure and ground state.", "In a chromate or an alkali metal's vanadate, the gap in r²SCAN can be too wide, as four were by 15 to 23% in our tests."], "structure": {"cell": {"a": 5.756, "c": 8.248}, "sites": [["Cs", "1a", 0, 0, 0], ["Y", "1b", 0, 0, 0.5], ["Cr", "2d", "1/3", "2/3", 0.2674], ["O", "2d", "1/3", "2/3", 0.0738], ["O", "6i", 0.1767, 0.8233, 0.3326]], "relaxed_in": "r²SCAN", "starting_structure": "a calculated one from the Alexandria database"}, "values": {"refractive_index_at_long_wavelengths": 1.86, "electronic_permittivity": 3.46, "refractive_index_at_589_nm": 1.93, "refractive_index_at_589_nm_by_polarisation": {"across c": 1.92, "along c": 1.94}, "birefringence_at_long_wavelengths": 0.027, "birefringence_at_589_nm": 0.023, "abbe_number": 17, "onset_of_direct_absorption_at_1_per_μm_eV": 4.16, "onset_above_band_gap_eV": 0.16, "onset_of_direct_absorption_at_10_per_μm_eV": 4.24, "direct_absorption_at_589_nm_per_μm": 0, "efficiency_of_an_ideal_solar_cell_0.5_μm_thick_by_direct_absorption_percent": 0.0}, "ground_state": {"method": "r²SCAN", "program": "dft", "energy_above_hull_meV_per_atom": 0, "magnetic_order": "none"}, "notes_on_the_results": {"notes": ["Every transition is moved up by 1.08 eV, which makes the least direct gap 4.00 eV, as in HSE06. That is also its band gap.", "The transition across r²SCAN's least direct gap, at Γ, is forbidden or nearly so: its Kane energy 2|p|²/m is under 0.01 eV. The first transition at that point whose mean Kane energy is 1 eV or more lies 0.20 eV higher.", "The polarisations' onsets lie close together: their spread, from where one reaches 1 per μm to where all do, is 0.03 eV.", "Up to 11 eV, the mean ε₂, smoothed by 0.1 eV, has 6 peaks, of which the lowest in energy and the most prominent are 6.6 at 4.6 eV, 4.6 at 6.2 eV, 4.6 at 7.7 eV and 3.6 at 9.4 eV."]}, "run_times": {"this_property": ["HSE06 single point with band energies (12 atoms, 48 k-points, bands at 5 k-points): 28 s on 16 vCPUs (Intel Xeon).", "r²SCAN single point with independent-particle optics (12 atoms, 100 k-points, 110 bands, k·p interpolation between the k-points): 60 s on 4 vCPUs (Intel Xeon).", "r²SCAN single point with independent-particle optics (12 atoms, 100 k-points, 1 k-point for the optics, 38 empty bands): 21 s on 4 vCPUs (Intel Xeon).", "Together these used 13 vCPU-minutes."]}}